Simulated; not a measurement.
{"formula": "KRhO2", "space_group": "P6_3/mmc", "property": "Bader charges", "method": {"name": "r²SCAN, with Bader's analysis of the density", "program": "our DFT code", "known_error": "In our tests on over 100 crystals, our DFT code's and VASP's mean charges of an element differed by 0.01 e in the median, and by about 0.3 e at most, in perchlorates, where our DFT code's match a calculation with all the electrons."}, "notes": ["A Bader charge is not an oxidation state: in a salt it's usually smaller, and in an alloy it also counts how the atoms share the space.", "Our own script averages the atoms' charges, and gives any maximum of the density on a bond between two like atoms of a non-metal or metalloid to those atoms.", "The remaining notes are on the crystal's structure and ground state.", "In our tests on compounds of Rh, Ir, Pd, Pt or Au with oxygen or a halogen, the gap in r²SCAN was typically 30 to 50% narrower than HSE06's, which may itself be too wide."], "structure": {"cell": {"a": 3.191, "c": 11.394}, "sites": [["K", "2c", "1/3", "2/3", 0.25], ["Rh", "2a", 0, 0, 0], ["O", "4f", "1/3", "2/3", 0.5851]], "relaxed_in": "r²SCAN", "starting_structure": "a calculated one from the Open Quantum Materials Database"}, "values": {"mean_charges_e": {"K": 0.82, "Rh": 1.27, "O": -1.04}, "mean_basin_volumes_Å3": {"K": 15.8, "Rh": 12.8, "O": 10.8}}, "ground_state": {"method": "r²SCAN", "program": "our DFT code", "energy_above_hull_meV_per_atom": 0, "magnetic_order": "none"}, "run_times": {"this_property": ["Our DFT code, r²SCAN single point with Bader charges (8 atoms, 576 k-points): 11 s on 4 vCPUs (Intel Xeon)."]}}